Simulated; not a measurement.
{"formula": "Sc6SnSi2Se3", "space_group": "C2/m", "property": "electric field gradients and quadrupole couplings", "method": {"name": "r²SCAN", "program": "dft", "known_error": "In our tests on 74 crystals, 83 quadrupole couplings of various elements lay typically 10% from the measured ones, and within 25% four times in five, though small ones can be far off."}, "notes": ["The gradients are for atoms at rest. Vzz is the tensor's principal value of largest size. A coupling is the size of eQVzz/h, for the isotope's tabulated quadrupole moment Q (Stone, IAEA, INDC(NDS)-0833, 2021). A site's number counts its element's sites in the structure's order.", "Spin–orbit coupling is left out, which can move the gradients at and beside Sn. In our tests it moved some heavy elements' by next to nothing, and Bi's in Bi₂Se₃ by over half."], "caution": "Some of these results are doubtful; see the notes after them.", "values": {"sites": {"Sc1": {"Vzz_1e21_V_per_m2": -0.41, "asymmetry": 0.78, "Vzz_axis": "along its bonds to Se and Sn", "isotope": "45Sc", "quadrupole_coupling_size_MHz": 2.19, "highest_NQR_line_MHz": 0.439}, "Sc2": {"Vzz_1e21_V_per_m2": 0.35, "asymmetry": 0.04, "Vzz_axis": "at 43° to its shortest bond (to Si)", "isotope": "45Sc", "quadrupole_coupling_size_MHz": 1.88, "highest_NQR_line_MHz": 0.404}, "Sc3": {"Vzz_1e21_V_per_m2": 0.29, "asymmetry": 0.48, "Vzz_axis": "along its bonds to Se and Si", "isotope": "45Sc", "quadrupole_coupling_size_MHz": 1.54, "highest_NQR_line_MHz": 0.323}, "Sn": {"Vzz_1e21_V_per_m2": 9.27, "asymmetry": 0.92}, "Si": {"Vzz_1e21_V_per_m2": -0.7, "asymmetry": 0.45}, "Se1": {"Vzz_1e21_V_per_m2": -2.53, "asymmetry": 0.37}, "Se2": {"Vzz_1e21_V_per_m2": 1.32, "asymmetry": 0.94}}}, "structure": {"cell": {"a": 17.241, "b": 3.877, "c": 7.964, "beta": 104.59}, "sites": [["Sc", "4i", 0.171, 0, 0.0981], ["Sc", "4i", 0.1722, 0, 0.5742], ["Sc", "4i", 0.4959, 0, 0.7378], ["Sn", "2a", 0, 0, 0], ["Si", "4i", 0.3335, 0, 0.6665], ["Se", "2c", 0, 0, 0.5], ["Se", "4i", 0.3342, 0, 0.1687]], "relaxed_in": "r²SCAN", "starting_structure": "a calculated one from the Alexandria database"}, "ground_state": {"method": "r²SCAN", "program": "dft", "energy_above_hull_meV_per_atom": 70, "magnetic_order": "none"}, "notes_on_the_results": {"notes": ["At Sc3, a coarser mesh of k-points changes the gradient by 8%.", "At Sn, Si, Se1 and Se2, a coarser mesh of k-points may change the gradient by up to a quarter, or by 0.04 × 10²¹ V/m² where it is small.", "Where the asymmetry is near 1, Vzz's sign and axis say little."]}, "run_times": {"this_property": ["r²SCAN single point with electric field gradients, 2 runs (12 atoms): 16 s (405 k-points) and 27 s (756 k-points) on 16 vCPUs (Intel Xeon)."]}}